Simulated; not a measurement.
{"formula": "Ca2Ag2Sn3", "space_group": "Cmcm", "property": "Mössbauer parameters", "of": {"nucleus": "119Sn"}, "method": {"name": "r²SCAN", "program": "dft", "known_error": "In our tests its isomer shifts missed 27 measured ones by 0.12 mm/s on average, and its splittings were typically a quarter off, and too large for tin(II)."}, "notes": ["The parameters are for atoms at rest. Velocities are for the γ ray of 23.87 keV. The splitting has the sign of eQVzz, for the excited level's tabulated quadrupole moment Q of −132 mb (Stone, IAEA, INDC(NDS)-0833, 2021). A site's number counts its element's sites in the structure's order.", "The isomer shift is against CaSnO₃ or SnO₂, from the density at the nucleus by a straight line that is fitted to the measured shifts of 27 sites. How well it ranks similar crystals hasn't been tested.", "Spin–orbit coupling is left out, which can move the gradients at and beside Sn. In our tests it moved some heavy elements' by next to nothing, and Bi's in Bi₂Se₃ by over half.", "The remaining notes are on the crystal's structure and ground state.", "r²SCAN puts grey tin, the reference for Sn, about 0.1 eV per atom too far below white tin, the metal (against the real difference in Mehl et al., arXiv:2010.07168). So a metal's formation energy can be about 0.1 eV too high for each Sn atom, as our fit to measured intermetallics also finds, with a wide scatter. That changes its energy above the hull only where elemental Sn is a competing phase."], "values": {"sites": {"Sn1": {"isomer_shift_mm_per_s": 1.86, "quadrupole_splitting_mm_per_s": -0.72, "Vzz_1e21_V_per_m2": 8.63, "asymmetry": 0.03, "Vzz_axis": "along c"}, "Sn2": {"isomer_shift_mm_per_s": 1.99, "quadrupole_splitting_mm_per_s": 0.53, "Vzz_1e21_V_per_m2": -6.18, "asymmetry": 0.52, "Vzz_axis": "along a"}}, "mean_isomer_shift_mm_per_s": 1.94}, "structure": {"cell": {"a": 4.683, "b": 20.311, "c": 7.537}, "sites": [["Ca", "4c", 0, 0.0522, 0.25], ["Ca", "4c", 0, 0.8404, 0.25], ["Ag", "8f", 0, 0.3054, 0.5553], ["Sn", "4c", 0, 0.2225, 0.25], ["Sn", "8f", 0, 0.4347, 0.0625]], "relaxed_in": "r²SCAN", "starting_structure": "a calculated one from the Alexandria database"}, "ground_state": {"method": "r²SCAN", "program": "dft", "energy_above_hull_meV_per_atom": 30, "magnetic_order": "none"}, "notes_on_the_results": {"notes": ["By Löwdin's projections, Sn1's valence shell holds 1.54 s and 3.42 p electrons, of which the p orbital along the axis of Vzz holds 1.07 electrons, and the two across it 1.17 each on average; Sn2's valence shell holds 1.43 s and 3.10 p electrons, of which the p orbital along the axis of Vzz holds 1.17 electrons, and the two across it 0.96 each on average. These counts move charge from anions to cations, so they compare only between sites with like neighbours, and to about 0.03 electron. In our tests such counts followed large changes of a gradient, but not always those of about 10%. In a few test crystals an s electron was worth about +3.6 mm/s of shift, and a p electron −0.4."]}, "run_times": {"this_property": ["r²SCAN single point with electric field gradients, 2 runs (14 atoms): 14 s (288 k-points) and 26 s (756 k-points) on 16 vCPUs (AMD EPYC).", "r²SCAN single point (14 atoms, 288 k-points): 23 s on 16 vCPUs (AMD EPYC).", "Together these used 17 vCPU-minutes."]}}